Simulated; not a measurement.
{"formula": "CuSbS", "space_group": "Pmn2_1", "property": "optical response and colour of a metal", "method": {"name": "r²SCAN", "program": "dft", "known_error": "In our tests on 21 metals, its reflectance near 633 nm missed the measured one by 4 percentage points in the median, but by 19 to 28 in copper, TiN and AuAl₂, and in an earlier test by 38 in VN."}, "notes": ["The spectrum is that of independent particles, without local fields or spin–orbit coupling. The free electrons' damping isn't calculated, but taken as 0.1 eV. The transitions between bands are smeared by 0.1 eV, and their lifetimes, which would smooth peaks and dips, are left out.", "A reflectance is a flat surface's at normal incidence, and the colour is that of its mirror reflection in daylight. They and ε are means over polarisations. The film is free-standing and has that mean ε, and the sunlight is AM1.5G. The sphere is far smaller than the wavelength, and a value for a range is a mean over photon energy.", "r²SCAN puts the filled d bands of Cu too high, so any transitions from them begin too low, in a true metal by some tenths of an eV.", "The lowest plasmon is taken as the first energy at which ε₁ rises through zero with an ε₂ under 2, or under 5 if that zero is sharp. The strongest peak of energy loss can lie far higher. Over 8 eV ε₁ often grazes zero, so the plasmon can be many eV wide, and another zero could have counted. Its energy hasn't been tested against measurement."], "caution": "The crystal's structure or ground state is in some doubt; see the notes after the results.", "structure": {"cell": {"a": 3.663, "b": 5.183, "c": 6.215}, "sites": [["Cu", "2a", 0, 0.1975, 0], ["Sb", "2a", 0, 0.447, 0.3796], ["S", "2a", 0, 0.0665, 0.621]], "relaxed_in": "r²SCAN", "starting_structure": "a calculated one from the Alexandria database"}, "values": {"unscreened_plasma_energy_of_free_electrons_eV": 4.14, "least_unscreened_plasma_energy_over_polarisations_eV": 3.13, "polarisation_of_plasmon_and_onset": "along a", "lowest_plasmon_eV": 18.41, "interband_onset_eV": null, "reflectance_percent": {"450 nm": 47, "550 nm": 50, "633 nm": 52, "650 nm": 52}, "permittivity_at_633_nm": {"ε1": 0.19, "ε2": 17}, "interband_ε2": {"0.5 eV": 19, "0.75 eV": 20, "1 eV": 30, "1.25 eV": 29, "1.5 eV": 22, "2 eV": 17, "3 eV": 12, "5 eV": 6.7}, "colour_CIELAB": {"L*": 76, "a*": -1, "b*": 3, "C*": 3}, "sunlight_absorbed_by_an_opaque_piece_percent": 45, "daylight_through_a_10_nm_film_percent": 29, "width_of_hyperbolic_range_eV": 0.0, "absorption_of_a_small_sphere_in_water_um2_per_um3": {"400 to 700 nm": 18, "700 to 1350 nm": 5.5}, "mean_interband_ε2_from_800_to_2500_nm": 25}, "ground_state": {"method": "r²SCAN", "program": "dft", "energy_above_hull_meV_per_atom": 105, "magnetic_order": "none"}, "notes_on_the_results": {"notes": ["The free electrons' plasma energy is 4.14 eV (5.0 along a, 3.1 along b and 4.1 along c). The plasmon is given for light polarised along a, where the crystal conducts best. That polarisation's ε₁ first rises through zero at 0.91 eV, but with an ε₂ of 34 that is too damped to count as a plasmon. The lowest zero that is sharp, or has little loss, is the plasmon at 18.41 eV.", "Up to 8 eV, the mean ε₂ of the transitions between bands has local peaks of 30 at 1.1 eV and 7.5 at 6.6 eV. For light polarised along a, the ε₂ of the transitions between bands is already over 1 at 0.3 eV, the lowest energy that is looked at, so no onset is given. A clear window, in which it stays under 1 just above the plasmon, is looked for only where the plasmon lies under 5 eV.", "At 633 nm, by axis, ε is −4.5 + 16i along a, 4.4 + 21i along b and 0.70 + 15i along c. Depending on the polarisation, it reflects 57% along a, 51% along b and 48% along c, a contrast of 9 points.", "The absorption of a small sphere of it in water has no strong, clear peak between 0.5 and 5 eV, but rises to 62 μm² per μm³ by 5 eV. The sphere's plasmon needs ε₁ near −3.5 and a small ε₂.", "From 0.93 eV to 3.27 eV, ε₁ is negative for one polarisation and positive for another, and that is the widest of several such stretches. But to count as hyperbolic it has to be larger in size than ε₂ in both, and no such range is 0.05 eV wide. Within that stretch it comes nearest at 1.68 eV, where ε is −7.6 + 15i along a, 9.6 + 20i along b and −3.6 + 16i along c.", "The remaining notes are on the crystal's structure and ground state.", "Another structure of this formula, one built by analogy in space group Pnma, lies 66 meV per atom below the crystal."]}, "run_times": {"this_property": ["r²SCAN single point with independent-particle optics (6 atoms, 480 k-points, 240-point k-mesh for the optics, 77 bands, k·p interpolation between the k-points): 76 s on 4 vCPUs (AMD EPYC)."]}}